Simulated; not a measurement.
{"property": "adsorption energy", "adsorbate": "CHF3", "adsorbate_name": "trifluoromethane", "adsorbate_formula": "CHF3", "surface": "bare Ta(110)", "series": ["Adsorption of the fluoromethanes on bare Ta(110), changing the number of F", "Adsorption of compounds of C on bare Ta(110), changing the ligands", "Adsorption of CHF3 on the close-packed faces of bare metals, changing the metal"], "definition": "The energy of the slab with one adsorbate, less those of the relaxed clean slab and the free adsorbate, so that a negative one means binding. It has no zero-point, thermal or spin–orbit term.", "method": "Plane-wave PAW DFT, with a dipole correction and Gaussian smearing of 0.2 eV, extrapolated to none. r²SCAN+rVV10 relaxed the slabs at a cutoff of 570 eV with a shifted 3×3 mesh. rev-vdW-DF2 and vdW-DF2 each relaxed the lowest structure and its references again, with no search of its own (so a looser form may be lower in it) and with the slab scaled to its own lattice, at 510 eV (570 for vdW-DF2). The free adsorbate is in a box, at Γ with 0.01 eV of smearing. The DFT code's cutoffs are the middle of a smooth edge, and its single points have its search for lower electronic states. The slab's runs have no spin.", "slab": "The slab was cut from the bulk crystal, with 4 atomic layers. The lowest 2 are held at the bulk's places. Its cell has 64 Ta, and one adsorbate on one side, which is 0.81 per nm².", "search": "The learned potential PET-MAD with D3 and another learned potential proposed poses from 208 starts and 48 further moves. DFT took a few steps in 10 trials, and went on to relax 4. The search was for the whole molecule, and didn't look for its reactions, whose products may lie much lower. Starts were put in contact, so a barrier may lie between the gas and a structure here.", "known_errors": "Against 16 measured energies of NH₃ and small organic molecules on Cu, Ag, Au and Pt, r²SCAN+rVV10 failed our check. It missed them by 0.22 eV on average (31% of their mean), always binding too strongly, and changes between like cases by 0.22 eV (42%). The other methods' errors in the energies were 11% in rev-vdW-DF2, 34% in vdW-DF2 and 55% in RPBE (4 cases). None of those adsorbates had F. Against the RPA on its own structures, on Cu, Ru, Mo and TiN, r²SCAN+rVV10 bound molecules more strongly by 0.42 eV on average (44%, in 38 cases), and atoms and radicals by 0.45 eV (12%, in 17). rev-vdW-DF2 did so by 21% and 13%. In 70 random cases, two searches that were at least as thorough as this one differed by over 0.05 eV in five (by up to 1.2 eV, or about 50%), and in a sixth only one of them found a minimum with the molecule whole. So a lower structure is missed in a few per cent or more. In 25 cases, 1.3 to 2 times the area moved the energy by 0.02 eV on average (1%), and 0.19 at most. On ten metallic faces two more held layers moved CO's and O's energies by 0.06 eV on average (2%), and by 0.13 at most.", "doubts": ["Some of these results are doubtful; see the notes after them."], "adsorption_energy_eV": {"r²SCAN+rVV10": -0.22, "rev-vdW-DF2": -0.15, "vdW-DF2": -0.16}, "agreement": "The 3 functionals agree on the sign. They span 0.07 eV, or 32% of r²SCAN+rVV10's value.", "in_r²SCAN+rVV10": {"geometry": {"about": "A bond here is a distance within 0.4 Å of the sum of two covalent radii, or 0.3 Å with H, and a partial one within about 0.7 Å.", "binding": "Its F is near enough to the surface's Ta for a long or partial bond.", "bonds_to_the_surface": {"adsorbate F (which had bonds to 1 C) to surface Ta": {"ang": [2.73], "bond_index_ICOBI": [0.07]}}, "height_of_its_lowest_F_over_the_outermost_Ta_ang": 2.79, "its_most_changed_bonds_free_and_adsorbed_ang": {"C–F": [[1.338, 1.369], [1.338, 1.327], [1.339, 1.332]], "C–H": [[1.091, 1.092]]}, "largest_move_in_the_slab_but_for_H_ang": {"Ta": 0.06}, "shortest_distance_to_its_periodic_images_ang": 9.46}, "parts_of_the_energy_eV": {"straining_the_slab": 0.02, "straining_the_adsorbate": 0.02, "joining_the_two_in_those_shapes": -0.26}, "rVV10's_term_within_the_whole_eV": -0.17, "bader_charges_e": {"net_on_the_adsorbate's_atoms": -0.07, "at_its_closest_bonds_before_and_after": {"adsorbate F (which had bonds to 1 C)": [-0.67, -0.71], "surface Ta": [-0.13, 0.0]}}, "dipole_of_the_free_adsorbate_debye": 1.56, "work_function_clean_and_covered_eV": [4.98, 4.83], "d_band_centre_of_the_clean_site_from_the_fermi_level_eV": {"Ta": 1.24}, "vibrations": {"about": "Harmonic and unscaled. The slab is fixed. Modes against the surface are rough, and those under 100 cm⁻¹ aren't listed.", "free_per_cm": [3102, 1376, 1375, 1133, 1128, 1125, 696, 503, 503], "adsorbed_per_cm": [3094, 1375, 1349, 1157, 1134, 1011, 687, 502, 495], "change_of_zero_point_energy_on_adsorption_eV": 0.01}, "structure": {"about": "In Å, from the slab's nearest atom, with z along the outward normal.", "cell_ang": [[11.41, 0.0, 0.0], [-3.803, 10.757, 0.0], [0.0, 0.0, 24.0]], "adsorbate": ["C 0.36 0.94 3.56", "H 1.33 1.29 3.19", "F 0.45 0.42 4.77", "F -0.12 -0.03 2.73", "F -0.54 1.93 3.57"], "nearest_atoms_of_the_slab": ["Ta 0.00 0.00 0.00", "Ta 1.89 2.68 -0.08", "Ta -0.96 2.70 -0.07", "Ta 2.85 0.00 -0.07", "Ta -2.88 0.00 -0.07", "Ta 0.95 -2.70 -0.07", "Ta -1.91 -2.69 -0.08", "Ta 4.74 2.69 -0.06", "Ta -3.82 2.69 -0.06", "Ta -1.91 5.38 -0.06"]}}, "as_the_other_functionals_relaxed_it": {"rev-vdW-DF2": {"lattice_longer_by_percent": 0.2, "binding": "No atom of it is within bonding distance of the surface, and it has no ordinary hydrogen bond.", "distance_from_its_F_to_Ta_ang": 3.52}, "vdW-DF2": {"lattice_longer_by_percent": 2.7, "binding": "No atom of it is within bonding distance of the surface, and it has no ordinary hydrogen bond.", "distance_from_its_F_to_Ta_ang": 3.68}}, "orbital_levels_from_the_vacuum_eV": {"about": "An empty level within 1.2 eV of the vacuum is left out.", "r²SCAN+rVV10": {"free_adsorbate": {"highest_filled": -9.95}}}, "notes_on_the_results": {"doubts": ["In rev-vdW-DF2, the DFT code gave the warning density_in_vacuum for the slab with the adsorbate.", "In vdW-DF2, the DFT code gave the warning density_in_vacuum for the slab with the adsorbate."]}, "runs_below": "They are those on the slab with its adsorbate, and any that ran out of memory. The references' had like inputs, and are left out with their warnings. The first steps were stopped after six on purpose, which the DFT code can call a failure.", "run_times": ["relaxations with a learned potential, and not DFT (69 atoms): 15 s on one shared H100.", "search for poses with the learned potential PET-MAD-S 1.6.0 and D3 (69 atoms): 395 s on 16 vCPUs (Intel Xeon).", "run in the DFT code that needed more memory, 13 runs: 192 to 1,059 s each on 8 vCPUs (AMD EPYC, Intel Xeon).", "r²SCAN+rVV10 first steps from several poses in the DFT code, 3 runs (69 atoms): 1,220 to 4,752 s each on 16 vCPUs (AMD EPYC, Intel Xeon).", "r²SCAN+rVV10 relaxation, 4 runs (69 atoms): 142 to 2,993 s each on 16 vCPUs (AMD EPYC, Intel Xeon).", "r²SCAN+rVV10 forces at displaced structures, for vibrations, in the DFT code (69 atoms): 10,307 s on 16 vCPUs (Intel Xeon).", "r²SCAN+rVV10 single point (69 atoms): 656 s on 16 vCPUs (AMD EPYC).", "r²SCAN+rVV10 single point (69 atoms): 839 s on 8 vCPUs (AMD EPYC).", "rev-vdW-DF2 relaxation (69 atoms): 1,583 s on 8 vCPUs (AMD EPYC).", "rev-vdW-DF2 single point (69 atoms): 567 s on 8 vCPUs (Intel Xeon).", "vdW-DF2 relaxation (69 atoms): 855 s on 16 vCPUs (AMD EPYC).", "vdW-DF2 single point (69 atoms): 230 s on 8 vCPUs (AMD EPYC)."]}